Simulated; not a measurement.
{"formula": "C26H27NO4", "space_group": "P1", "property": "relaxed structure and formation energy", "method": {"name": "r²SCAN+rVV10", "program": "dft", "known_error": "On molecular and organic crystals with hydrogen in our tests, none with a Hubbard U, it put 14 formation energies 0.1 eV per atom below their measured enthalpies, and made volumes 5% too small, on average. Its competing phases and elements may have used any of our builds. Put on one zero, their energies agreed within 0.13 meV per atom in nine of ten, but about one magnetic run in fifty ended in another state."}, "notes": ["The hull is built from a list of measured and predicted phases of these elements, in the same method. Most of those were relaxed by a learned potential and then loosely by DFT, which in a few left the potential's cell as it was.", "The formation energy leaves out zero-point energy, which matters with so much hydrogen.", "The cohesive energy is relative to free atoms, and not to free molecules.", "An organic compound can lie far above the hull and still keep, since its bonds change only over high barriers.", "The groups are judged by their atoms' distances, and leave out bonds to metals.", "A label such as C1 counts that element's sites, in the structure's order.", "The formation energy is relative to graphite, H₂ molecules, O₂ molecules and N₂ molecules.", "Our list of phases has no other structure of this formula, so none was compared.", "In a crystal of molecules, the gap in r²SCAN+rVV10 was typically 35 to 45% narrower than by G₀W₀ in our tests."], "values": {"formation_energy_eV_per_atom": -0.143, "energy_above_hull_meV_per_atom": 193, "cohesive_energy_eV_per_atom": 4.97, "band_gap_eV": 3.6, "gap_is_direct": false, "least_direct_gap_eV": 3.61, "density_g_per_cm3": 1.32, "volume_Å3_per_atom": 9.04, "magnetic_order": "none", "covalent_groups_of_non_metals_per_formula_unit": {"C26H27NO4": 1}, "dimensions_of_bonding": 0, "is_polar": true, "nearest_neighbours_Å": {"C–H": 1.08, "C–O": 1.21, "C–C": 1.38, "C–N": 1.44}, "neighbours": {"C1, C2, C3, C7, C11, C12, C14, C16, C20, C22, C23 and C25": "1 H at 1.08 to 1.09 Å and 2 C at 1.38 to 1.41 Å (C–C–C 120 to 121°)", "C4": "2 H at 1.09 and 1.10 Å (106° apart) and 2 C at 1.50 and 1.52 Å (C–C–C 112°)", "C5, C17, C19 and C24": "3 C at 1.39 to 1.52 Å", "C6 and C8": "1 O at 1.36 Å and 2 C at 1.38 to 1.41 Å", "C9, C10 and C26": "3 H at 1.09 Å and 1 O at 1.43 to 1.44 Å", "C13": "2 H at 1.09 and 1.10 Å (107° apart), 1 N at 1.46 Å and 1 C at 1.51 Å (N–C–C 110°)", "C15": "2 O at 1.21 and 1.34 Å (124° apart) and 1 C at 1.53 Å", "C18 and C21": "1 H at 1.09 to 1.10 Å, 1 N at 1.44 to 1.47 Å and 2 C at 1.52 to 1.53 Å", "H1, H2, H3, H4, H5, H6, H7, H8, H9, H10, H11, H12, H13, H14, H15, H16, H17, H18, H19, H20, H21, H22, H23, H24, H25, H26 and H27": "1 C at 1.08 to 1.10 Å", "O1, O2 and O4": "2 C at 1.34 to 1.44 Å (116 to 118° apart)", "O3": "1 C at 1.21 Å", "N": "3 C (1 at 1.44, 1 at 1.46 and 1 at 1.47 Å)"}, "lowest_mixture_of_other_formulas": [{"formula": "C", "share_of_atoms": 0.379}, {"formula": "CH4", "space_group": "I-43m", "share_of_atoms": 0.345, "formation_energy_eV_per_atom": -0.258, "structure_is_from": "the Materials Project"}, {"formula": "H2O", "space_group": "R-3", "share_of_atoms": 0.155, "formation_energy_eV_per_atom": -1.067, "structure_is_from": "the Materials Project"}, {"formula": "NH3·H2O", "space_group": "Pbca", "share_of_atoms": 0.121, "formation_energy_eV_per_atom": -0.675}], "energy_above_that_mixture_meV_per_atom": 193}, "structure": {"cell": {"a": 5.947, "b": 8.987, "c": 10.822, "alpha": 74.53, "beta": 72.79, "gamma": 76.1}, "sites": [["C", "1a", 0, 0, 0], ["C", "1a", -0.0182, 0.047, 0.5137], ["C", "1a", -0.0037, 0.8998, 0.491], ["C", "1a", 0.1027, 0.461, 0.601], ["C", "1a", 0.1071, 0.4812, 0.4584], ["C", "1a", 0.1168, 0.5277, 0.1905], ["C", "1a", 0.2652, 0.5705, 0.3607], ["C", "1a", 0.2682, 0.5975, 0.2284], ["C", "1a", 0.5163, 0.7894, 0.1664], ["C", "1a", 0.5232, 0.7933, 0.7935], ["C", "1a", 0.5839, 0.2218, 1.0013], ["C", "1a", 0.6049, 0.133, 0.4551], ["C", "1a", 0.6152, 0.2265, 0.7631], ["C", "1a", 0.6192, -0.0148, 0.4323], ["C", "1a", 0.6694, 0.5707, 0.6986], ["C", "1a", 0.6746, 0.172, 0.113], ["C", "1a", 0.6999, 0.1617, 0.8882], ["C", "1a", 0.7715, 0.3236, 0.5244], ["C", "1a", 0.7865, 0.165, 0.4955], ["C", "1a", 0.8149, 0.8686, 0.4495], ["C", "1a", 0.8645, 0.425, 0.6923], ["C", "1a", 0.8843, 0.0624, 0.112], ["C", "1a", 0.908, 0.0492, 0.8888], ["C", "1a", 0.9552, 0.4145, 0.422], ["C", "1a", 0.9632, 0.4373, 0.2872], ["C", "1a", 0.984, 0.4937, 0.0144], ["H", "1a", 0.0263, 0.5336, 0.9073], ["H", "1a", 0.0207, 0.3655, 0.0408], ["H", "1a", 0.1203, 0.0716, 0.5478], ["H", "1a", 0.147, 0.5629, 0.6189], ["H", "1a", 0.1599, 0.9116, 0.0009], ["H", "1a", 0.1484, 0.8092, 0.507], ["H", "1a", 0.2385, 0.3612, 0.6288], ["H", "1a", 0.3815, 0.6223, 0.3911], ["H", "1a", 0.3541, 0.7556, 0.8499], ["H", "1a", 0.3833, 0.8612, 0.2309], ["H", "1a", 0.4254, 0.3117, 1.0006], ["H", "1a", 0.4513, 0.2241, 0.4416], ["H", "1a", 0.4465, 0.3103, 0.7829], ["H", "1a", 0.505, 0.8704, 0.699], ["H", "1a", 0.4776, 0.9617, 0.4], ["H", "1a", 0.5851, 0.8507, 0.8508], ["H", "1a", 0.5782, 0.1327, 0.7291], ["H", "1a", 0.5969, 0.8645, 0.075], ["H", "1a", 0.6559, 0.7217, 0.2163], ["H", "1a", 0.583, 0.2211, 0.1997], ["H", "1a", 0.5944, 0.3925, 0.517], ["H", "1a", 0.7946, 0.5355, 0.0551], ["H", "1a", 0.8261, 0.754, 0.431], ["H", "1a", 0.8448, 0.3848, 0.259], ["H", "1a", 0.8898, 0.3837, 0.7927], ["H", "1a", 0.9567, 0.0251, 0.1984], ["H", "1a", 0.9991, 0.003, 0.8004], ["O", "1a", 0.1337, 0.5597, 0.0587], ["O", "1a", 0.4049, 0.6902, 0.1289], ["O", "1a", 0.5019, 0.603, 0.6484], ["O", "1a", 0.7043, 0.6577, 0.7719], ["N", "1a", 0.8023, 0.2977, 0.6586]], "relaxed_in": "r²SCAN+rVV10", "before_relaxation": {"source": "a measured one from the Crystallography Open Database", "space_group": "P1", "cell": {"a": 6.02, "b": 9.259, "c": 11.043, "alpha": 73.36, "beta": 74.69, "gamma": 75.74}, "sites": [["C", "1a", 0, 0, 0], ["C", "1a", 0.0015, 0.0719, 0.5153], ["C", "1a", 0.0185, 0.9299, 0.4933], ["C", "1a", 0.1047, 0.4826, 0.6009], ["C", "1a", 0.1086, 0.4999, 0.4606], ["C", "1a", 0.1239, 0.536, 0.1988], ["C", "1a", 0.2616, 0.5864, 0.3653], ["C", "1a", 0.2689, 0.6072, 0.236], ["C", "1a", 0.5161, 0.7929, 0.1713], ["C", "1a", 0.5185, 0.7918, 0.7874], ["C", "1a", 0.6141, 0.2316, 0.9907], ["C", "1a", 0.6278, 0.1548, 0.4555], ["C", "1a", 0.6386, 0.2454, 0.7563], ["C", "1a", 0.6454, 0.0115, 0.4337], ["C", "1a", 0.6792, 0.5816, 0.6897], ["C", "1a", 0.6995, 0.1721, 0.1028], ["C", "1a", 0.7205, 0.1759, 0.8816], ["C", "1a", 0.7872, 0.3412, 0.5239], ["C", "1a", 0.8057, 0.1861, 0.4965], ["C", "1a", 0.8403, 0.8988, 0.4524], ["C", "1a", 0.8761, 0.4419, 0.6882], ["C", "1a", 0.8937, 0.0573, 0.1068], ["C", "1a", 0.9139, 0.0581, 0.8876], ["C", "1a", 0.9644, 0.4316, 0.4247], ["C", "1a", 0.9747, 0.4501, 0.2924], ["C", "1a", 0.9951, 0.4975, 0.0253], ["H", "1a", 0.0248, 0.5255, 0.9306], ["H", "1a", 0.0278, 0.3856, 0.0556], ["H", "1a", 0.1243, 0.0919, 0.5436], ["H", "1a", 0.1269, 0.5799, 0.6126], ["H", "1a", 0.1335, 0.9199, 0.003], ["H", "1a", 0.1531, 0.8531, 0.5062], ["H", "1a", 0.2367, 0.4013, 0.6265], ["H", "1a", 0.3624, 0.6315, 0.3905], ["H", "1a", 0.3655, 0.7605, 0.8212], ["H", "1a", 0.3958, 0.8662, 0.2131], ["H", "1a", 0.4806, 0.3118, 0.9886], ["H", "1a", 0.4933, 0.2317, 0.4422], ["H", "1a", 0.4965, 0.3249, 0.7694], ["H", "1a", 0.5174, 0.8659, 0.7038], ["H", "1a", 0.5226, 0.9908, 0.4057], ["H", "1a", 0.5506, 0.8392, 0.8482], ["H", "1a", 0.5972, 0.1651, 0.7278], ["H", "1a", 0.6097, 0.8487, 0.0932], ["H", "1a", 0.6182, 0.7316, 0.2308], ["H", "1a", 0.6238, 0.2107, 0.1774], ["H", "1a", 0.6258, 0.4014, 0.5192], ["H", "1a", 0.8308, 0.5369, 0.06], ["H", "1a", 0.8521, 0.8009, 0.4374], ["H", "1a", 0.8771, 0.4024, 0.2672], ["H", "1a", 0.9051, 0.4038, 0.778], ["H", "1a", 0.9541, 0.0177, 0.1834], ["H", "1a", 0.9879, 0.0171, 0.8141], ["O", "1a", 0.1436, 0.5624, 0.0684], ["O", "1a", 0.4064, 0.6942, 0.1373], ["O", "1a", 0.5297, 0.6207, 0.6277], ["O", "1a", 0.6985, 0.6588, 0.7708], ["N", "1a", 0.8224, 0.3143, 0.6563]]}}, "measured": ["Measured at 173 K: a = 6.020 Å, b = 9.259 Å, c = 11.043 Å, α = 73.36°, β = 74.69° and γ = 75.74° (Naicker et al., Acta Crystallographica E, 2009; COD 2224292). The relaxed volume is 6.2% smaller. In the measured cell, the relaxed fractional coordinates put every atom but H within 0.22 Å of its measured place, and every H within 0.41 Å. A measured place of H is often rough, above all where it was found with X-rays, which hardly see H and put it too near the atom that it is bonded to."], "notes_on_the_results": {"notes": ["DFT reaches this structure both by itself and after a learned potential has taken the relaxation's first steps. No distortion of lower symmetry was looked for, except any that an order of spins or orbitals brings, so the crystal may be unstable against one.", "Its volume ends 6% smaller than in the measured structure from which it began. The calculation leaves out thermal and zero-point expansion.", "The strongest bonds, judged by their lengths, form separate C₂₆H₂₇O₄N groups, and the shortest contact between those is H–H at 2.15 Å. Between atoms other than H it is C–O at 3.17 Å.", "No moments survive from a start with parallel spins.", "The band gap is indirect, from the zone-boundary point k = (0, 0.5, 0.5) to Γ. The least direct gap lies at the zone-boundary point k = (0, 0.5, 0). Here k is in the reciprocal axes of the conventional cell."]}, "run_times": {"relaxation_and_ground_state": ["The learned potential PET-MAD, first guess at the structure, which DFT may not use (58 atoms): 36 s on 4 vCPUs (Intel Xeon).", "r²SCAN+rVV10 single point, 2 runs (58 atoms, 24 k-points, spin-polarised): 23 to 55 s each on 16 vCPUs (AMD EPYC).", "r²SCAN+rVV10 relaxation, 4 runs (58 atoms): from 18 s (20 k-points, 2 steps) to 38 s (12 k-points, 13 steps) on 16 vCPUs (AMD EPYC), summing to 2.1 min.", "r²SCAN+rVV10 single point with band energies, 2 runs (58 atoms, 20 k-points): 20 s (bands at 21 k-points) and 37 s (bands at 84 k-points) on 16 vCPUs (AMD EPYC).", "Together these used 73 vCPU-minutes."]}}